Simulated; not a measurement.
{"formula": "Ga2V4O9", "space_group": "C2/c", "property": "effective masses", "method": {"name": "r²SCAN+U without spin–orbit coupling or phonons, as the bare bands' conductivity masses, averaged over each edge's carriers at 300 K", "program": "The DFT code and BoltzTraP2 26.3.1"}, "notes": ["A carrier's mass is the harmonic mean over directions.", "The distance to the next band is the least at one k-point, among the states within 0.1 eV of the edge.", "The moments are held in their order, which a real crystal may have lost at 300 K. Another order, even of nearly the same energy, can halve or double a heavy mass.", "Values are capped at 50 mₑ. A heavier mass is only rough, and the interpolation's noise can make it far too light.", "These masses can depend strongly on the U, and with the same U two codes differed by a quarter in one of our tests. Real carriers in such a crystal may hop as small polarons, which are left out.", "The remaining notes are on the crystal's structure and ground state.", "In our tests on oxides, the gap in r²SCAN with a U missed measured ones by 0.5 eV on average, and was about as often too wide as too narrow.", "r²SCAN+U can choose the wrong magnetic order, or give one to a crystal that really has none.", "With a U, an order of the d orbitals can distort a crystal far more than it really does."], "caution": "Some of these results are doubtful; see the notes after them.", "values": {"electron_mass_mₑ": 5.6, "electron_masses_by_direction_mₑ": {"along b": 3.1, "normal to the ab plane": 4.9, "along a": "over 50"}, "electron_density_of_states_mass_mₑ": 6.6, "effective_density_of_conduction_states_at_300_K_per_cm3": 4.2e+20, "distance_to_the_next_conduction_band_of_its_spin_eV": 0.0, "hole_mass_mₑ": 13, "hole_masses_by_direction_mₑ": {"along b": 4.8, "along c": 50, "along a": "over 50"}, "hole_density_of_states_mass_mₑ": 13, "effective_density_of_valence_states_at_300_K_per_cm3": 1.2e+21, "distance_to_the_next_valence_band_of_its_spin_eV": 0.0}, "structure": {"cell": {"a": 8.75, "b": 5.021, "c": 13.68, "beta": 90.66}, "sites": [["Ga", "8f", 0.0005, 0.0048, 0.1468], ["V", "8f", 0.1652, 0.4918, 0.8135], ["V", "8f", 0.1646, 0.4995, 0.517], ["O", "4e", 0, 0.3004, 0.25], ["O", "8f", 0.0105, 0.3384, 0.9156], ["O", "8f", 0.1514, 0.1473, 0.7529], ["O", "8f", 0.1656, 0.2014, 0.4157], ["O", "8f", 0.179, 0.1506, 0.0842]], "relaxed_in": "r²SCAN+U (U = 1 eV on V)", "starting_structure": "a calculated one from the Alexandria database"}, "ground_state": {"method": "r²SCAN+U", "program": "dft", "energy_above_hull_meV_per_atom": 34, "magnetic_order": "antiferromagnetic"}, "notes_on_the_results": {"notes": ["Electrons: 3.14 mₑ along b, 4.94 normal to the ab plane and 67 along a, with a harmonic mean of 5.60. Their density-of-states mass, with all bands and valleys, is 6.56 mₑ. At the edge's own wavevector, the next band of its spin lies 0.14 eV higher. Among the states within 0.1 eV of the edge, that vertical distance falls to zero.", "Holes: 4.77 mₑ along b, 49.5 along c and 410 along a, with a harmonic mean of 12.9. Their density-of-states mass, with all bands and valleys, is 13.2 mₑ. At the edge's own wavevector, the next band of its spin lies 0.01 eV lower. Among the states within 0.1 eV of the edge, that vertical distance falls to zero.", "The gap of these bands, 0.99 eV, is well under HSE06's, 2.40, but HSE06 can overstate the gaps of such compounds, so either may be the nearer.", "The magnetic cell is twice as large as the crystal's primitive cell. That folds the bands, so the next band can be the same one, brought from another wavevector.", "The interpolation failed our checks on a uniform k-mesh of 96 points, so these masses are from one of 240, with any finer points near the band edges.", "The remaining notes are on the crystal's structure and ground state.", "The crystal's relaxation began in space group P-3c1 with 30 atoms in the primitive cell, and didn't keep that symmetry.", "Against the structure on which the magnetic orders were first compared, the lowest one's relaxation shifts atoms by up to 0.05 Å."], "on_the_method": {"known_error": "We have no test on magnets or on bands as narrow as its electrons' and holes', whose masses depend strongly on the functional and the U, and whose real carriers often hop as small polarons."}}, "run_times": {"this_property": ["r²SCAN+U single point with band energies, 19 runs (60 atoms, 72 k-points, spin-polarised): from 29 s (bands at 2 k-points) to 5.1 min (bands at 160 k-points) on 16 vCPUs, summing to 51 min.", "BoltzTraP2, band interpolation and Boltzmann transport (60 atoms, 28 bands, 165 irreducible k-points): 6 s on 4 vCPUs (Intel Xeon).", "BoltzTraP2, band interpolation and Boltzmann transport (60 atoms, 28 bands, 913 irreducible k-points): 53 s on 32 vCPUs (Intel Xeon).", "Together these used 14 vCPU-hours."]}}